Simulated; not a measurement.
{"material": "A free film of polar orthorhombic (Pca2₁) Hf0.5Zr0.5O2 with (010) faces, 6 layers of cations thick, at its crystal's own lattice, with 1 × (O replaced by NH) on each face of the cell", "series": ["A free film of polar orthorhombic (Pca2₁) Hf0.5Zr0.5O2 with (010) faces, 6 layers of cations thick, at its crystal's own lattice, with both faces ended alike. What changes is the ending.", "A free film of a compound in the phase polar orthorhombic (Pca2₁) with (010) faces, 6 layers of cations thick, at its crystal's own lattice, with 1 × (O replaced by NH) on each face of the cell. What changes is the compound.", "A free film of Hf0.5Zr0.5O2 with faces that come from the fluorite cube's {100}, 6 layers of cations thick, at its crystal's own lattice, with 1 × (O replaced by NH) on each face of the cell. What changes is the phase and its face.", "A free film of polar orthorhombic (Pca2₁) Hf0.5Zr0.5O2 with (010) faces, 6 layers of cations thick, at its crystal's own lattice, with n × (O replaced by NH) on each face of the cell. What changes is the number n."], "method": "Plane-wave PAW DFT in VASP 6.6.1, with static nuclei and a 600 eV cutoff, on a neutral periodic film of Zr6Hf6O22N2H2 with 14 Å of vacuum and a dipole correction. It was cut from the crystal's r²SCAN+rVV10 structure (indexed on a cell of 5.248, 5.039 and 5.061 Å at 90.0°, 90.2° and 90.0°), with a face of 5.061 × 5.248 Å at 90.2°. Hf and Zr fill alternate planes, which cross the film. Energies are on a 2×2 k-mesh that is shifted off Γ. Levels are on a 2×2 one with Γ, which can miss a band's edge, and so are HSE06's energies, as differences from r²SCAN+rVV10's. One-shot HSE06 is HSE06's energy and levels on r²SCAN+rVV10's orbitals, without self-consistency. There is no vibrational energy, substrate or electrode. The learned potential PET-MAD, with an electrostatic term of ours, relaxed 429 arrangements of a face on 1 cut of the crystal, with the inside held, and then 48 whole films. It also relaxed 2 starts made from the forms that like films take at another thickness or strain, in a smaller cell or in a like compound, or from its own with Hf and Zr exchanged. With steps from PET-MAD, r²SCAN+rVV10 relaxed 4 structures, and this is the lowest that keeps the phase. The others ended +0.01, +0.01 and -1.57 eV from it. No larger cell was searched, and no other phase unless this film or a like one fell into it. Every atom was free, with no symmetry. The other functionals' values are single points on that structure and on its crystal's. By our own marks, a film keeps its phase if at most a twentieth of its middle layers' bonds break, as few are new, and as vectors they lie within 0.35 Å of the crystal's on average. A bond that moves by over 1.2 Å counts as broken.", "known_errors": ["We have no measured energy for this sort of ending.", "The crystals' ionisation energies in HSE06, one-shot or self-consistent, against 9 from photoemission on oxides and GaN: 7% off on average (our mark is 10%), and 3 are too large in size; the changes between them are 71% off (mark 50%), and 24 of 27 go the right way. This missed our marks.", "A search with twice the effort, from another seed, found a lower form, by over 0.02 J/m², in 3 of 34 films with an ending or moved ions that keep their phase. The largest gain was 0.09 J/m², or 8% of their mean surface energy.", "The records give the forms so found, but a film with no such start may have missed as much.", "With hydrogen on the faces, the levels depend on which of several nearly tied arrangements is lowest. In 33 of our first 94 watered films with several forms, those within 0.1 eV of each other differed by over 0.5 eV in the vacuum's step, and by up to 1.9 eV, or 30% of an ionisation energy.", "In PBEsol, Quantum ESPRESSO's energies for each area differ from VASP's by 1.1% on average, in 82 of our bare films.", "On average over the 306 of our bare Hf0.5Zr0.5O2 films that had both, one-shot HSE06 differs from self-consistent HSE06 by 0.2% in the energy for each area, +0.05 eV (+0.6%) in the ionisation energy and +0.13 eV (+2.4%) in the gap."], "doubts": ["Some of these results are doubtful; see the notes after them."], "thickness_at_the_crystal's_density_nm": 1.51, "r²SCAN+rVV10_phase": "Of the 40 bonds that its middle has as cut, it has broken 0, and it has made 0 new. As vectors they lie 0.09 Å from the crystal's. The coordination there is 6.8. So it keeps its phase. It is only metastable, as another film that was found lies 1.57 eV a cell (131 meV per cation) lower in r²SCAN+rVV10, at the same lattice. Of the 44 bonds that that one's middle has as cut, it has broken 7, and it has made 3 new. As vectors they lie 0.81 Å from the crystal's. The coordination there is 6.6. So it has left its phase, as it was cut. Of the compound's crystals that we calculated, each turned and strained to fit, the nearest to its middle is monoclinic (P2₁/c), with the atoms a root-mean-square 0.09 Å off, and the next is non-polar orthorhombic (Pbcn), at 0.37 Å.", "energies": {"about": "The film's energy over that of its crystal and the gases, for the area of its two faces, so it's their mean. The cell takes up 2 NH3 and gives off 2 H2O, as free molecules at 0 K.", "surface_energy_J_per_m2": {"r²SCAN+rVV10": 2.919, "r²SCAN": 2.666, "PBEsol": 2.551, "LDA": 2.852, "one-shot HSE06": 2.496, "HSE06": 2.493, "spread_as_percent_of_the_main_value": 15}, "the_compound's_usual_phase": "monoclinic (P2₁/c)", "the_film's_energy_over_that_phase's_crystal_and_the_gases_meV_per_cation": {"r²SCAN+rVV10": 845.3, "r²SCAN": 791.4, "PBEsol": 760.1, "LDA": 831.3, "one-shot HSE06": 755.8, "HSE06": 755.4}, "its_own_crystal's_part_of_that_meV_per_cation": {"r²SCAN+rVV10": 38.7, "r²SCAN": 54.6, "PBEsol": 55.2, "LDA": 43.3, "one-shot HSE06": 66.1, "HSE06": 66.5}, "coverage": "3.76 × (O replaced by NH) per nm²", "energy_of_the_change_from_the_bare_film_eV": {"for": "each (O replaced by NH)", "r²SCAN+rVV10": 1.19, "r²SCAN": 1.169, "PBEsol": 1.237, "LDA": 1.372, "one-shot HSE06": 1.099, "HSE06": 1.102, "methods_agree_on_the_sign": "yes"}}, "r²SCAN+rVV10_stress": {"about": "The film's stress beyond its crystal's, as the mean of its two faces. It's positive where a face would shrink, and x is along the cell's first axis.", "surface_stress_N_per_m": {"xx": 2.8, "yy": 3.83, "xy": -0.03}}, "r²SCAN+rVV10_polarisation": {"cations'_mean_shift_against_the_anions_along_x_y_and_the_normal_A": {"in_the_crystal": [-0.288, 0.015, 0.0], "in_the_film's_middle": [-0.274, 0.018, 0.0]}, "about_that_shift": "The film's is the crystal's, plus the mean change in each middle cation's offset from the centre of the 8 anions that are its nearest in the unstrained crystal.", "that_shift_in_the_middle_along_the_crystal's_as_percent_of_it": 95}, "levels_eV": {"the_top's_vacuum_over_the_bottom's": {"r²SCAN+rVV10": -0.04, "r²SCAN": -0.04, "PBEsol": -0.03, "LDA": -0.02, "HSE06": -0.03}, "about_the_edges": "Against the vacuum beside each face. The film's own edges are its last filled and first empty levels, wherever in the film they lie. The crystal's edges are those of the bulk, placed by the mean potential at the middle layers' cations, so they leave out surface states and confinement.", "the_film's_own_edges": {"r²SCAN+rVV10": {"top": {"ionisation_energy": 5.74, "electron_affinity": 2.71}, "bottom": {"ionisation_energy": 5.78, "electron_affinity": 2.74}, "gap": 3.03}, "one-shot HSE06": {"top": {"ionisation_energy": 6.29, "electron_affinity": 2.26}, "bottom": {"ionisation_energy": 6.33, "electron_affinity": 2.3}, "gap": 4.03}, "HSE06": {"top": {"ionisation_energy": 6.26, "electron_affinity": 2.32}, "bottom": {"ionisation_energy": 6.29, "electron_affinity": 2.36}, "gap": 3.94}}, "the_crystal's_edges": {"r²SCAN+rVV10": {"top": {"ionisation_energy": 6.86, "electron_affinity": 2.29}, "bottom": {"ionisation_energy": 6.9, "electron_affinity": 2.32}, "gap": 4.57}, "one-shot HSE06": {"top": {"ionisation_energy": 7.62, "electron_affinity": 1.82}, "bottom": {"ionisation_energy": 7.65, "electron_affinity": 1.85}, "gap": 5.8}, "HSE06": {"top": {"ionisation_energy": 7.6, "electron_affinity": 1.89}, "bottom": {"ionisation_energy": 7.63, "electron_affinity": 1.92}, "gap": 5.71}}, "change_in_the_crystal's_ionisation_energy_from_the_bare_film_as_the_faces'_mean": {"r²SCAN+rVV10": -0.84, "one-shot HSE06": -0.85, "HSE06": -0.86, "methods_agree_on_the_sign": "yes"}}, "r²SCAN+rVV10_structure": {"about": "Coordinations are Hoppe's effective ones, with their weighted bond lengths. An anion's charge is Bader's, with its hydrogens'. A face's anions are those down to 1.2 Å under its outer layer of cations.", "space_group_within_0.05_A": "P1", "its_cut_leaves_two_like_faces": true, "the_crystal": {"coordination": 6.8, "bond_A": 2.139, "bader_charge_e": 2.67, "anions": ["4 O on 3 cations at 2.11 Å, -1.33 e", "4 O on 4 cations at 2.18 Å, -1.34 e"]}, "layers_of_cations_from_the_top": {"coordination": [5.0, 6.0, 6.8, 6.8, 6.1, 5.1], "bond_A": [2.098, 2.111, 2.138, 2.138, 2.119, 2.105], "bader_charge_e": [2.57, 2.66, 2.67, 2.67, 2.66, 2.56]}, "spacings_between_them_A": [2.53, 2.686, 2.349, 2.688, 2.527], "their_changes_from_the_crystal's_percent": [8.0, -0.3, 0.2, -0.3, 7.8], "each_face's_anions_and_any_foreign_ones_inside": {"top": ["1 NH on 2 cations at 2.15 Å, -1.18 e", "1 O on 2 cations at 2.03 Å, -1.28 e", "1 O on 3 cations at 2.11 Å, -1.33 e", "1 O on 4 cations at 2.20 Å, -1.35 e"], "bottom": ["1 NH on 2 cations at 2.14 Å, -1.17 e", "1 O on 2 cations at 2.03 Å, -1.28 e", "1 O on 3 cations at 2.11 Å, -1.34 e", "1 O on 4 cations at 2.20 Å, -1.35 e"]}, "cell_A": [[5.061, 0.0, 0.0], [-0.019, 5.248, 0.0], [0.0, 0.0, 31.1]], "fractional_positions": {"H": "0.4666 0.3233 0.7748; 0.9626 0.6947 0.2252", "N": "0.4725 0.3140 0.7420; 0.9705 0.6992 0.2580", "O": "0.9711 0.7929 0.7347; 0.4688 0.8280 0.6755; 0.9872 0.2608 0.6748; 0.4682 0.3338 0.6598; 0.9983 0.7549 0.6503; 0.6090 0.1089 0.5948; 0.0937 0.3494 0.5913; 0.5923 0.6290 0.5708; 0.1113 0.8640 0.5694; 0.4928 0.2692 0.5077; 0.9966 0.2362 0.5057; 0.4926 0.7665 0.4949; 0.9961 0.7328 0.4933; 0.6079 0.1294 0.4327; 0.0907 0.3571 0.4280; 0.5932 0.6451 0.4084; 0.1108 0.8750 0.4076; 0.4911 0.2466 0.3514; 0.9723 0.6794 0.3396; 0.4822 0.7406 0.3258; 0.9681 0.1822 0.3254; 0.4620 0.2054 0.2667", "Zr": "0.7221 0.0486 0.7093; 0.7604 0.4854 0.6230; 0.7477 0.9735 0.5387; 0.7401 0.4666 0.4626; 0.7458 0.9632 0.3752; 0.7179 0.4497 0.2968", "Hf": "0.2243 0.5530 0.7024; 0.2463 0.0440 0.6260; 0.2403 0.5359 0.5376; 0.2466 0.0295 0.4626; 0.2566 0.5229 0.3772; 0.2124 0.9498 0.2931"}}, "notes_on_the_results": {"doubts": ["Any faces with which it leaves its phase are passed over, so its faces needn't be those that it has at other thicknesses.", "The bare film that its change counts from is only metastable, 0.40 J/m² over one that has left the phase, in r²SCAN+rVV10.", "No barrier towards the lower film was calculated, so this one may only rest on a shoulder on the way there."]}, "run_times": ["a crystal's r²SCAN+rVV10 relaxation in VASP, with steps from PET-MAD, 5 runs (12 to 24 atoms): 246 to 776 s each on 16 vCPUs (AMD EPYC, Intel Xeon).", "a search of the faces with the learned potential PET-MAD, 5 runs (36 to 38 atoms): 92 to 214 s each on 16 vCPUs (AMD EPYC, Intel Xeon).", "a film's r²SCAN+rVV10 relaxation in VASP, with steps from PET-MAD, 9 runs (36 to 38 atoms): 504 to 1,579 s each on 16 vCPUs (AMD EPYC, Intel Xeon).", "relaxations with the learned potential PET-MAD, 10 runs (36 to 38 atoms): 25 to 117 s each on 8 vCPUs (AMD EPYC, Intel Xeon).", "a film's single points in VASP, in r²SCAN+rVV10, r²SCAN, PBEsol and the LDA, with Bader's charges by critic2, 2 runs (36 to 38 atoms): 504 to 780 s each on 16 vCPUs (AMD EPYC, Intel Xeon).", "a film's one-shot HSE06 single point in VASP, after one in r²SCAN+rVV10, 2 runs (36 to 38 atoms): 392 to 436 s each on 16 vCPUs (AMD EPYC, Intel Xeon).", "a film's HSE06 single point in VASP, after one in r²SCAN+rVV10, 2 runs (36 to 38 atoms): 1,589 to 2,250 s each on 32 vCPUs (AMD EPYC, Intel Xeon).", "a crystal's single points in VASP, in r²SCAN+rVV10, r²SCAN, PBEsol and the LDA, with Bader's charges by critic2 (12 atoms): 218 s on 8 vCPUs (AMD EPYC).", "a crystal's one-shot HSE06 single point in VASP, after one in r²SCAN+rVV10, 3 runs (12 atoms): 122 to 210 s each on 8 vCPUs (AMD EPYC).", "a crystal's HSE06 single point in VASP, after one in r²SCAN+rVV10 (12 atoms): 890 s on 16 vCPUs (AMD EPYC).", "a crystal's single points in VASP, in r²SCAN+rVV10, r²SCAN, PBEsol and the LDA, with Bader's charges by critic2, 2 runs (12 atoms): 169 to 322 s each on 16 vCPUs (AMD EPYC).", "a crystal's HSE06 single point in VASP, after one in r²SCAN+rVV10, 2 runs (12 atoms): 929 to 1,161 s each on 32 vCPUs (AMD EPYC).", "a molecule's r²SCAN+rVV10 relaxation in VASP, and its single points in the other functionals, 2 runs (3 to 4 atoms): 344 to 457 s each on 16 vCPUs (AMD EPYC, Intel Xeon)."]}